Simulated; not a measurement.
{"formula": "Cd4BeS5", "space_group": "I-4", "property": "point defect", "of": {"defect": "interstitial H"}, "method": {"name": "DD-RSH-CAM supercell at one k-point, with the atoms held where r²SCAN left them after a search in PBEsol, and corrected for its size", "program": "VASP 6.6.1, with our DFT code for the band gap and the permittivities, and pydefect 0.10.1 for the correction", "known_error": "Hydrogen's levels were 0.13 eV from measured ones on average in eight semiconductors."}, "notes": ["Charges from +1 to −1 were calculated, in a supercell of 50 atoms whose images lie 10.6 Å apart. There, at one mean-value k-point, away from Γ, VASP relaxed twelve defect structures with PBEsol, and then, with r²SCAN, the best at each charge that the defect held. A relaxation stops, often at its first step in the second functional, once it is predicted to gain under 4 meV more in the first or 8 meV in the second, and that gain is counted. One that runs out of steps may have up to 50 meV left. The size correction (after Kumagai and Oba) uses a static permittivity of 9.1.", "Only its likeliest places were calculated, so a lower one may have been missed. Only the nearest neighbours are listed, so longer bonds may be left out.", "The remaining notes are on the crystal's structure and ground state.", "The gap in r²SCAN is typically 20 to 30% too narrow, by our tests."], "structure": {"cell": {"a": 8.922, "c": 5.691}, "sites": [["Cd", "8g", 0.1045, 0.2902, 0.4999], ["Be", "2a", 0, 0, 0], ["S", "2c", 0, 0.5, 0.25], ["S", "8g", 0.0837, 0.8217, 0.786]], "relaxed_in": "r²SCAN", "starting_structure": "a calculated one, made by putting other elements into a structure from the Materials Project or the Crystallography Open Database and relaxing it with the learned potential PET-OMat"}, "values": {"host_band_gap_eV": 3.14, "stable_charges": [1, -1], "transition_levels": [{"charges": "+1/-1", "above_valence_band_eV": 2.54, "below_conduction_band_eV": 0.6}]}, "ground_state": {"method": "r²SCAN", "program": "our DFT code", "energy_above_hull_meV_per_atom": 25, "magnetic_order": "none"}, "notes_on_the_results": {"notes": ["VASP then ran DD-RSH-CAM on three of the defect's structures and on the perfect cell, with the atoms held. Those are the states that were stable in r²SCAN or might become so, and the hybrid hasn't tested any other charge. The valence-band top is the perfect cell's highest level, moved by r²SCAN's step from its k-point to the true top, and the gap of 3.1 eV is DD-RSH-CAM's by our DFT code. DD-RSH-CAM's share of exact exchange falls from 100% at short range to 18% at long range, which is the inverse of the crystal's electronic permittivity, and is half way between at 0.4 Å.", "As the Fermi level rises through the gap, the defect's charge goes from +1 to −1. (+1/−1) lies 2.54 eV above the valence-band top and 0.60 eV below the conduction-band bottom. It takes more than one electron at once (negative U), and there the charge 0 lies 0.57 eV higher by a hydrogen-like estimate.", "Counting from the valence-band top, the study from r²SCAN's energies, in HSE06's gap of 2.6 eV, has (+1/−1) at 2.04 eV. That puts (+1/−1) 0.56 eV below HSE06's conduction-band bottom.", "At a charge of +1, it has 1 S at 1.36 Å. At a charge of −1, it has 4 Cd at 2.19 to 2.27 Å."]}, "run_times": {"this_property": ["Our DFT code, r²SCAN DFPT permittivity and Born charges with their ground state (10 atoms, 81 k-points, further k-points of its own for the field's response): 29 s on 16 vCPUs (AMD EPYC).", "Our DFT code, RPA@r²SCAN dielectric matrix at one q-point with its ground state (10 atoms, 3 k-points, 945 empty bands, 150 eV screening cutoff): 23 s on 16 vCPUs (AMD EPYC).", "Our DFT code, DD-RSH-CAM single point (10 atoms, 45 k-points): 37 s on 16 vCPUs (AMD EPYC).", "Our DFT code, r²SCAN single point (10 atoms, 45 k-points): 7 s on 4 vCPUs (Intel Xeon 6975P-C).", "Our DFT code, HSE06 single point (10 atoms, 45 k-points): 35 s on 16 vCPUs (AMD EPYC).", "Our DFT code, r²SCAN single point with band energies (10 atoms, 5×5×5 k-mesh, bands at 4 k-points): 13 s on 4 vCPUs (AMD EPYC).", "Our DFT code, r²SCAN DFPT Γ-point phonons, permittivity and Born charges with their ground state (10 atoms, 81 k-points, further k-points of its own for the field's response): 49 s on 16 vCPUs (AMD EPYC).", "pydefect, finite-size charge corrections, 14 runs: 2 to 3 s each on 4 vCPUs (AMD EPYC), summing to 38 s.", "Its runs, timed or not, include those on the perfect crystal, and the semilocal search for the defect's structures."]}}